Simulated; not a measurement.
{"formula": "Ra3MnTa2O9", "space_group": "P-3m1", "property": "refractive index and optical absorption", "method": {"name": "r²SCAN+U by independent particles, moved to HSE06's gap, without excitons, local fields, phonons or spin–orbit coupling", "program": "dft", "known_error": "We have no test on magnets, and in our tests on 54 other crystals with direct gaps over 1.2 eV, it missed the refractive index measured below the gap by 3% on average."}, "notes": ["In a magnet one shift for all transitions is crude, and those within an ion's own shell, which colour many such crystals, are missing.", "Spin–orbit coupling, which is left out, narrows the band gap by an estimated 0.06 eV, and may move the onsets by as much.", "The onsets share the error of HSE06's gap. In our tests on 44 magnetic insulators of 3d metals, HSE06 missed the measured gap, mostly an edge of absorption, by 0.7 eV on average, and was usually too wide.", "The remaining notes are on the crystal's structure and ground state.", "Nearly all the compounds of Ra from which the hull is built are copies of like elements' compounds, so a missing competing phase is likelier than usual.", "In our tests on oxides of divalent Mn or Ni, the gap in r²SCAN with a U was mostly too narrow, by up to 1.8 eV.", "r²SCAN+U can choose the wrong magnetic order, or give one to a crystal that really has none."], "caution": "Some of these results are doubtful; see the notes after them.", "structure": {"cell": {"a": 5.902, "c": 7.262}, "sites": [["Ra", "1a", 0, 0, 0], ["Ra", "2d", "1/3", "2/3", 0.337], ["Mn", "1b", 0, 0, 0.5], ["Ta", "2d", "1/3", "2/3", 0.828], ["O", "3e", 0.5, 0, 0], ["O", "6i", 0.1757, 0.8243, 0.6817]], "relaxed_in": "r²SCAN+U (U = 1.7 eV on Mn)", "starting_structure": "a guess, made by putting other elements into another crystal's structure, with its cell estimated from like compounds, by learned potentials and a fit to DFT's volumes"}, "values": {"refractive_index_at_long_wavelengths": 2.08, "electronic_permittivity": 4.31, "refractive_index_at_589_nm": 2.12, "refractive_index_at_589_nm_by_polarisation": {"across c": 2.13, "along c": 2.11}, "birefringence_at_long_wavelengths": 0.017, "birefringence_at_589_nm": 0.018, "abbe_number": 35, "onset_of_direct_absorption_at_1_per_μm_eV": 4.28, "onset_above_band_gap_eV": 0.33, "onset_of_direct_absorption_at_10_per_μm_eV": 5.38, "direct_absorption_at_589_nm_per_μm": 0, "efficiency_of_an_ideal_solar_cell_0.5_μm_thick_by_direct_absorption_percent": 0.0}, "ground_state": {"method": "r²SCAN+U", "program": "dft", "energy_above_hull_meV_per_atom": 0, "magnetic_order": "antiferromagnetic"}, "notes_on_the_results": {"notes": ["Every transition is moved up by 0.94 eV, which makes the least direct gap 4.06 eV, as in HSE06. The band gap in HSE06 is 3.96 eV, and without phonons nothing is absorbed between the two.", "The transition across r²SCAN+U's least direct gap is forbidden or nearly so: its Kane energy 2|p|²/m is under 0.01 eV. The first transition at that point whose mean Kane energy is 1 eV or more lies 1.92 eV higher.", "The polarisations' onsets lie close together: their spread, from where one reaches 1 per μm to where all do, is 0.07 eV.", "Up to 11 eV, the mean ε₂, smoothed by 0.1 eV, has peaks of 4.9 at 6.4 eV, 5.8 at 7.1 eV and 5.1 at 10.0 eV.", "The order of its spins splits polarisations that the given structure makes alike, so the spread of the onsets is unsure, and the birefringence may owe something to that order."]}, "run_times": {"this_property": ["HSE06 single point with band energies (30 atoms, 12 k-points, bands at 3 k-points, spin-polarised): 56 s on 32 vCPUs (AMD EPYC).", "r²SCAN+U single point with independent-particle optics, 2 runs (30 atoms, 120 k-points, spin-polarised): 3.3 min (1 k-point for the optics, 108 empty bands) and 67 min (153 empty bands, k·p interpolation between the k-points) on 16 vCPUs.", "Together these used 19 vCPU-hours."]}}